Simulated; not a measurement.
{"formula": "Sc4AuZn3", "space_group": "P4/mmm", "property": "optical response and colour of a metal", "method": {"name": "r²SCAN", "program": "dft", "known_error": "In our tests on 21 metals, its reflectance near 633 nm missed the measured one by 4 percentage points in the median, but by 19 to 28 in copper, TiN and AuAl₂, and in an earlier test by 38 in VN."}, "notes": ["The spectrum is that of independent particles, without local fields or spin–orbit coupling. The free electrons' damping isn't calculated, but taken as 0.1 eV. The transitions between bands are smeared by 0.1 eV, and their lifetimes, which would smooth peaks and dips, are left out.", "A reflectance is a flat surface's at normal incidence, and the colour is that of its mirror reflection in daylight. They and ε are means over polarisations. The film is free-standing and has that mean ε, and the sunlight is AM1.5G. The sphere is far smaller than the wavelength, and a value for a range is a mean over photon energy.", "The lowest plasmon is taken as the first energy at which ε₁ rises through zero with an ε₂ under 2, or under 5 if that zero is sharp. The strongest peak of energy loss can lie far higher. Over 8 eV ε₁ often grazes zero, so the plasmon can be many eV wide, and another zero could have counted. Its energy hasn't been tested against measurement."], "structure": {"cell": {"a": 3.355, "c": 13.274}, "sites": [["Sc", "2g", 0, 0, 0.1274], ["Sc", "2g", 0, 0, 0.3759], ["Au", "1c", 0.5, 0.5, 0], ["Zn", "1d", 0.5, 0.5, 0.5], ["Zn", "2h", 0.5, 0.5, 0.2544]], "relaxed_in": "r²SCAN", "starting_structure": "a calculated one from the Alexandria database"}, "values": {"unscreened_plasma_energy_of_free_electrons_eV": 4.09, "least_unscreened_plasma_energy_over_polarisations_eV": 3.53, "polarisation_of_plasmon_and_onset": "across c", "lowest_plasmon_eV": 12.97, "interband_onset_eV": null, "reflectance_percent": {"450 nm": 42, "550 nm": 46, "633 nm": 49, "650 nm": 50}, "permittivity_at_633_nm": {"ε1": -0.57, "ε2": 14}, "interband_ε2": {"0.5 eV": 39, "0.75 eV": 25, "1 eV": 15, "1.25 eV": 16, "1.5 eV": 18, "2 eV": 14, "3 eV": 11, "5 eV": 7.9}, "plasmonic_quality_−ε1/ε2_at_633_nm": 0.04, "colour_CIELAB": {"L*": 73, "a*": 2, "b*": 4, "C*": 4}, "sunlight_absorbed_by_an_opaque_piece_percent": 47, "daylight_through_a_10_nm_film_percent": 34, "width_of_hyperbolic_range_eV": 0.0, "absorption_of_a_small_sphere_in_water_um2_per_um3": {"400 to 700 nm": 19, "700 to 1350 nm": 8.0}, "mean_interband_ε2_from_800_to_2500_nm": 21}, "ground_state": {"method": "r²SCAN", "program": "dft", "energy_above_hull_meV_per_atom": 4, "magnetic_order": "none"}, "notes_on_the_results": {"notes": ["The free electrons' plasma energy is 4.09 eV (4.3 across c and 3.5 along c). The plasmon is given for light polarised across c, where the crystal conducts best. That polarisation's ε₁ first rises through zero at 1.23 eV, but with an ε₂ of 15 that is too damped to count as a plasmon. The lowest zero that is sharp, or has little loss, is the plasmon at 12.97 eV.", "Up to 8 eV, the mean ε₂ of the transitions between bands has a local peak of 13 at 6.0 eV. For light polarised across c, the ε₂ of the transitions between bands is already over 1 at 0.3 eV, the lowest energy that is looked at, so no onset is given. A clear window, in which it stays under 1 just above the plasmon, is looked for only where the plasmon lies under 5 eV.", "The absorption of a small sphere of it in water has no strong, clear peak between 0.5 and 5 eV, but rises to 53 μm² per μm³ by 5 eV. The sphere's plasmon needs ε₁ near −3.5 and a small ε₂.", "From 1.36 eV to 1.75 eV, ε₁ is negative for one polarisation and positive for another, and that is the widest of several such stretches. But to count as hyperbolic it has to be larger in size than ε₂ in both, and no such range is 0.05 eV wide. Within that stretch it comes nearest at 1.43 eV, where ε is 1.1 + 18i across c and −1.3 + 20i along c."]}, "run_times": {"this_property": ["r²SCAN single point with independent-particle optics (8 atoms, 392 k-points, 116 bands, k·p interpolation between the k-points): 66 s on 4 vCPUs (AMD EPYC)."]}}